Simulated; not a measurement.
{"formula": "BaPdInGa", "space_group": "R3m", "property": "electric field gradients and quadrupole couplings", "method": {"name": "r²SCAN", "program": "our DFT code", "known_error": "In our tests on 74 crystals, 83 quadrupole couplings of various elements lay typically 10% from the measured ones, and within 25% four times in five, though small ones can be far off."}, "notes": ["The gradients are for atoms at rest. Vzz is the tensor's principal value of largest size. A coupling is the size of eQVzz/h, for the isotope's tabulated quadrupole moment Q (Stone, IAEA, INDC(NDS)-0833, 2021).", "Spin–orbit coupling is left out, which can move the gradients at and beside In. In our tests it moved some heavy elements' by next to nothing, and Bi's in Bi₂Se₃ by over half.", "The gradient at Pd is what is left of large parts that cancel. In our repeats of gradients over 0.3 × 10²¹ V/m² that passed our other checks, our DFT code's and VASP's sizes differed by over a quarter at 3 of 36 sites of Pd and 12 of 55 of Pt."], "caution": "Some of these results are doubtful; see the notes after them.", "values": {"sites": {"Ba": {"Vzz_1e21_V_per_m2": -9.41, "asymmetry": 0.0, "isotope": "137Ba", "quadrupole_coupling_size_MHz": 53.7, "highest_NQR_line_MHz": 26.8}, "Pd": {"Vzz_1e21_V_per_m2": 8.56, "asymmetry": 0.0, "isotope": "105Pd", "quadrupole_coupling_size_MHz": 137, "highest_NQR_line_MHz": 41.0}, "In": {"Vzz_1e21_V_per_m2": 1.15, "asymmetry": 0.0, "isotope": "115In", "quadrupole_coupling_size_MHz": 21.4, "highest_NQR_line_MHz": 3.57}, "Ga": {"Vzz_1e21_V_per_m2": 10.8, "asymmetry": 0.0, "Vzz_axis": "along c", "isotope": "69Ga", "quadrupole_coupling_size_MHz": 44.7, "highest_NQR_line_MHz": 22.3}}}, "structure": {"cell": {"a": 4.511, "c": 18.39}, "sites": [["Ba", "3a", 0, 0, 0], ["Pd", "3a", 0, 0, 0.1944], ["In", "3a", 0, 0, 0.8018], ["Ga", "3a", 0, 0, 0.5388]], "relaxed_in": "r²SCAN", "starting_structure": "a calculated one from the Alexandria database"}, "ground_state": {"method": "r²SCAN", "program": "our DFT code", "energy_above_hull_meV_per_atom": 100, "magnetic_order": "none"}, "notes_on_the_results": {"notes": ["By Löwdin's projections, Ga's p orbital along the axis of Vzz holds 0.63 electrons, and the two across it 0.79 each on average. These counts move charge from anions to cations, so they compare only between sites with like neighbours, and to about 0.03 electron. In our tests an imbalance of under 0.2 electron followed the gradient poorly.", "At Ba, Pd and In, a coarser mesh of k-points may change the gradient by up to a quarter, or by 0.04 × 10²¹ V/m² where it is small."]}, "run_times": {"this_property": ["Our DFT code, r²SCAN single point with electric field gradients, 2 runs (4 atoms): 21 s (4,000 k-points) and 47 s (10,584 k-points) on 16 vCPUs (Intel Xeon).", "Our DFT code, r²SCAN single point (4 atoms, 2,646 k-points): 55 s on 4 vCPUs (Intel Xeon).", "Together these used 22 vCPU-minutes."]}}